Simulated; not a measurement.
{"formula": "LaMgSi3", "space_group": "Cmcm", "property": "relaxed structure and formation energy", "method": {"name": "r²SCAN", "program": "dft", "known_error": "On alloys and other crystals with few anions or none in our tests, it missed measured formation enthalpies by 0.05 eV per atom and volumes by 1.5% on average. Its competing phases and elements may have used any of our builds. Put on one zero, their energies agreed within 0.13 meV per atom in nine of ten, but about one magnetic run in fifty ended in another state."}, "notes": ["A learned potential took the relaxation's first steps, and DFT finished it. No distortion of lower symmetry was looked for, except any that an order of spins or orbitals brings, so the crystal may be unstable against one.", "The hull is built from a list of measured and predicted phases of these elements, in the same method. Most of those were relaxed by a learned potential and then loosely by DFT, which in a few left the potential's cell as it was.", "The states at the Fermi level are averaged over about 0.1 eV.", "A label such as Si1 counts that element's sites, in the structure's order.", "The formation energy is relative to double hcp La, hcp Mg and diamond Si.", "Our list of phases has no other structure of this formula, so none was compared."], "structure": {"cell": {"a": 4.367, "b": 23.943, "c": 3.94}, "sites": [["La", "4c", 0, 0.0761, 0.25], ["Mg", "4c", 0, 0.7961, 0.25], ["Si", "4c", 0, 0.3728, 0.25], ["Si", "4c", 0, 0.4739, 0.25], ["Si", "4c", 0, 0.6844, 0.25]], "relaxed_in": "r²SCAN", "before_relaxation": {"source": "a calculated one from the Alexandria database", "space_group": "Cmcm", "cell": {"a": 4.323, "b": 23.77, "c": 4.021}, "sites": [["La", "4c", 0, 0.0766, 0.25], ["Mg", "4c", 0, 0.7958, 0.25], ["Si", "4c", 0, 0.3726, 0.25], ["Si", "4c", 0, 0.4743, 0.25], ["Si", "4c", 0, 0.6832, 0.25]]}}, "values": {"formation_energy_eV_per_atom": -0.4, "energy_above_hull_meV_per_atom": 101, "cohesive_energy_eV_per_atom": 4.33, "band_gap_eV": 0.0, "states_at_fermi_level_per_eV_per_atom": 0.45, "unenhanced_sommerfeld_coefficient_mJ_per_K2_per_mol_of_atoms": 1.07, "density_g_per_cm3": 3.99, "volume_Å3_per_atom": 20.6, "magnetic_order": "none", "dimensions_of_bonding": 3, "is_polar": false, "nearest_neighbours_Å": {"Si–Si": 2.33, "Mg–Si": 2.67, "La–Si": 3.17}, "neighbours": {"La": "12 Si at 3.17 to 3.39 Å, 2 Mg at 3.64 Å and 2 La at 3.94 Å", "Mg": "7 Si (1 at 2.67, 2 at 2.85 and 4 at 2.98 Å) and 2 La at 3.64 Å", "Si1": "3 Si (2 at 2.40 and 1 at 2.42 Å), 2 Mg at 2.85 Å and 4 La at 3.19 Å", "Si2": "3 Si (2 at 2.33 and 1 at 2.42 Å) and 6 La (4 at 3.17 and 2 at 3.28 Å)", "Si3": "2 Si at 2.40 Å (110° apart), 5 Mg (1 at 2.67 and 4 at 2.98 Å) and 2 La at 3.39 Å"}, "shortest_distances_of_other_pairs_Å": {"Mg–Mg": 3.68}, "lowest_mixture_of_other_formulas": [{"formula": "LaMgSi2", "space_group": "I4_1/amd", "share_of_atoms": 0.8, "formation_energy_eV_per_atom": -0.626, "structure_is_from": "the Materials Project"}, {"formula": "Si", "share_of_atoms": 0.2}], "energy_above_that_mixture_meV_per_atom": 101}, "notes_on_the_results": {"notes": ["No lower state came from starting with parallel or opposed spins."]}, "run_times": {"relaxation_and_ground_state": ["The learned potential PET-MAD, first guess at the structure, which DFT may not use (10 atoms): 11 s on 4 vCPUs (AMD EPYC).", "r²SCAN single point, 9 runs (10 atoms): from 8 s (200 k-points, light settings) to 22 s (168 k-points, spin-polarised, light settings) on 4 vCPUs (AMD EPYC), summing to 2.2 min.", "r²SCAN single point, 4 runs (20 atoms, spin-polarised, light settings): from 6 s (100 k-points) to 16 s (98 k-points) on 16 vCPUs (AMD EPYC), summing to 42 s.", "r²SCAN relaxation, 2 runs (10 atoms): 12 s (528 k-points, 4 steps) and 14 s (243 k-points, 8 steps) on 16 vCPUs (AMD EPYC).", "r²SCAN single point with band energies (10 atoms, 224 k-points, bands at 179 k-points): 12 s on 16 vCPUs (AMD EPYC).", "Together these used 31 vCPU-minutes."]}}